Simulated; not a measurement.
{"formula": "Pt8Au", "space_group": "Immm", "property": "optical response and colour of a metal", "method": {"name": "r²SCAN", "program": "dft", "known_error": "In our tests on 21 metals, its reflectance near 633 nm missed the measured one by 4 percentage points in the median, but by 19 to 28 in copper, TiN and AuAl₂, and in an earlier test by 38 in VN."}, "notes": ["The spectrum is that of independent particles, without local fields or spin–orbit coupling. The free electrons' damping isn't calculated, but taken as 0.1 eV. The transitions between bands are smeared by 0.1 eV, and their lifetimes, which would smooth peaks and dips, are left out.", "A reflectance is a flat surface's at normal incidence, and the colour is that of its mirror reflection in daylight. They and ε are means over polarisations. The film is free-standing and has that mean ε, and the sunlight is AM1.5G. The sphere is far smaller than the wavelength, and a value for a range is a mean over photon energy.", "The lowest plasmon is taken as the first energy at which ε₁ rises through zero with an ε₂ under 2, or under 5 if that zero is sharp."], "structure": {"cell": {"a": 2.783, "b": 8.451, "c": 11.87}, "sites": [["Pt", "4g", 0, 0.3335, 0], ["Pt", "4i", 0, 0, 0.3336], ["Pt", "8l", 0, 0.3326, 0.3319], ["Au", "2a", 0, 0, 0]], "relaxed_in": "r²SCAN", "starting_structure": "a calculated one from the Alexandria database"}, "values": {"unscreened_plasma_energy_of_free_electrons_eV": 7.04, "least_unscreened_plasma_energy_over_polarisations_eV": 6.67, "polarisation_of_plasmon_and_onset": "along a", "lowest_plasmon_eV": null, "interband_onset_eV": null, "reflectance_percent": {"450 nm": 69, "550 nm": 75, "633 nm": 77, "650 nm": 78}, "permittivity_at_633_nm": {"ε1": -22, "ε2": 20}, "interband_ε2": {"0.5 eV": 120, "0.75 eV": 69, "1 eV": 49, "1.25 eV": 37, "1.5 eV": 29, "2 eV": 19, "3 eV": 11, "5 eV": 4.5}, "plasmonic_quality_−ε1/ε2_at_633_nm": 1.1, "colour_CIELAB": {"L*": 89, "a*": 0, "b*": 4, "C*": 4}, "sunlight_absorbed_by_an_opaque_piece_percent": 21, "daylight_through_a_10_nm_film_percent": 19, "width_of_hyperbolic_range_eV": 0.0, "absorption_of_a_small_sphere_in_water_um2_per_um3": {"400 to 700 nm": 12, "700 to 1350 nm": 2.0}, "mean_interband_ε2_from_800_to_2500_nm": 54}, "ground_state": {"method": "r²SCAN", "program": "dft", "energy_above_hull_meV_per_atom": 30, "magnetic_order": "none"}, "notes_on_the_results": {"notes": ["The free electrons' plasma energy is 7.04 eV (7.6 along a, 6.7 along b and 6.9 along c). The plasmon is given for light polarised along a, where the crystal conducts best. That polarisation's ε₁ first rises through zero at 6.03 eV, but with an ε₂ of 3.4 that is too damped to count as a plasmon. With such a loss a zero counts only if its width is under a fifth of its energy, and this one's width is 2.72 eV. That polarisation has no plasmon up to 24 eV.", "For light polarised along a, the ε₂ of the transitions between bands is already over 1 at 0.3 eV, the lowest energy that is looked at, so no onset is given.", "The absorption of a small sphere of it in water has no strong, clear peak between 0.5 and 5 eV, but rises to 109 μm² per μm³ by 5 eV. The sphere's plasmon needs ε₁ near −3.5 and a small ε₂.", "From 5.97 eV to 6.03 eV, ε₁ is negative for one polarisation and positive for another. But to count as hyperbolic it has to be larger in size than ε₂ in both, and no such range is 0.05 eV wide. Within that stretch it comes nearest at 6.00 eV, where ε is −0.07 + 3.4i along a, 0.10 + 3.3i along b and −0.06 + 3.4i along c."]}, "run_times": {"this_property": ["r²SCAN single point with independent-particle optics (9 atoms, 432 k-points, 216-point k-mesh for the optics, 171 bands, k·p interpolation between the k-points): 3.6 min on 4 vCPUs (AMD EPYC)."]}}